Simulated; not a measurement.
{"formula": "BaNiScS3", "space_group": "P-1", "property": "relaxed structure and formation energy", "method": {"name": "r²SCAN", "program": "dft", "known_error": "On compounds other than oxides and halides in our tests, it missed measured formation enthalpies by 0.06 eV per atom and volumes by 1.6% on average. Its competing phases and elements may have used any of our builds. Put on one zero, their energies agreed within 0.13 meV per atom in nine of ten, but about one magnetic run in fifty ended in another state."}, "notes": ["A learned potential took the relaxation's first steps, and DFT finished it. No distortion of lower symmetry was looked for, except any that an order of spins or orbitals brings, so the crystal may be unstable against one.", "The hull is built from a list of measured and predicted phases of these elements, in the same method. Most of those were relaxed by a learned potential and then loosely by DFT, which in a few left the potential's cell as it was.", "In our tests the cohesive energies of 22 transition metals missed by 0.4 eV per atom on average, and a compound carries its elements' errors in proportion.", "A label such as S1 counts that element's sites, in the structure's order.", "Its gap is called direct or indirect in the zone of the magnetic cell, which is twice as large as the crystal's primitive cell and folds its bands.", "r²SCAN's large moments can open a gap in a chalcogenide or pnictide of Fe, Co or Ni that is really a metal, as FeSe is, though a real gap may also be over twice as wide.", "r²SCAN can choose the wrong magnetic order, or give one to a crystal that really has none."], "values": {"formation_energy_eV_per_atom": -1.826, "energy_above_hull_meV_per_atom": 31, "cohesive_energy_eV_per_atom": 5.09, "band_gap_eV": 0.56, "gap_is_direct": false, "least_direct_gap_eV": 0.61, "density_g_per_cm3": 4.22, "volume_Å3_per_atom": 22.11, "magnetic_order": "antiferromagnetic", "kind_of_order_is_decided_in_this_method": true, "net_moment_μB_per_formula_unit": 0.0, "dimensions_of_bonding": 3, "is_polar": false, "nearest_neighbours_Å": {"Ni–S": 2.29, "Sc–S": 2.55, "Ba–S": 3.13}, "neighbours": {"Ba": "7 S at 3.13 to 3.22 Å", "Ni": "4 S at 2.29 to 2.38 Å, 2 Ni at 2.34 and 2.72 Å and 1 Sc at 3.10 Å [NiS₄ tetrahedron, angles 102 to 119°]", "Sc": "6 S at 2.55 to 2.63 Å and 1 Ni at 3.10 Å [ScS₆ octahedron, angles 85 to 95°]", "S1": "3 Sc (2 at 2.62 and 1 at 2.63 Å) and 2 Ba at 3.13 Å", "S2": "1 Ni at 2.33 Å, 2 Sc at 2.60 and 2.62 Å and 3 Ba (1 at 3.18, 1 at 3.21 and 1 at 3.22 Å)", "S3": "3 Ni (1 at 2.29, 1 at 2.34 and 1 at 2.38 Å), 1 Sc at 2.55 Å and 2 Ba at 3.16 and 3.20 Å"}, "shortest_distances_of_other_pairs_Å": {"Ba–Ni": 3.44, "Sc–Sc": 3.84, "Ba–Ba": 3.85}, "lowest_mixture_of_other_formulas": [{"formula": "Ba3Sc2S6", "space_group": "R-3c", "share_of_atoms": 0.458, "formation_energy_eV_per_atom": -2.383, "structure_is_from": "our own calculations"}, {"formula": "BaSc2S4", "space_group": "Pnma", "share_of_atoms": 0.292, "formation_energy_eV_per_atom": -2.314, "structure_is_by_analogy": true}, {"formula": "Ni3S2", "space_group": "R32", "share_of_atoms": 0.208, "formation_energy_eV_per_atom": -0.432, "structure_is_from": "the Materials Project"}, {"formula": "Ni", "share_of_atoms": 0.042}], "energy_above_that_mixture_meV_per_atom": 31}, "structure": {"cell": {"a": 3.848, "b": 8.292, "c": 8.741, "alpha": 72.05, "beta": 89.72, "gamma": 89.7}, "sites": [["Ba", "2i", 0.2445, 0.2939, 0.2455], ["Ni", "2i", 0.2171, 0.422, 0.5843], ["Sc", "2i", 0.2471, 0.8236, 0.1563], ["S", "2i", 0.2519, 0.9611, 0.8438], ["S", "2i", 0.2532, 0.3829, 0.8598], ["S", "2i", 0.2661, 0.7144, 0.4628]], "relaxed_in": "r²SCAN", "before_relaxation": {"source": "a calculated one from the Alexandria database", "space_group": "P2_1/m", "cell": {"a": 8.292, "b": 3.863, "c": 8.776, "beta": 108.17}, "sites": [["Ba", "2e", 0.2027, 0.25, 0.2445], ["Ni", "2e", 0.0873, 0.25, 0.5875], ["Sc", "2e", 0.6784, 0.25, 0.1542], ["S", "2e", 0.118, 0.25, 0.8637], ["S", "2e", 0.5369, 0.25, 0.8404], ["S", "2e", 0.8009, 0.25, 0.4652]]}}, "notes_on_the_results": {"notes": ["The crystal's relaxation began in space group P2_1/m with 12 atoms in the primitive cell, and didn't keep that symmetry.", "Through its 7 S, Ba shares faces with 2 Ba, edges with 2 Ba, 3 Ni and 4 Sc, and corners with 3 Ni and 6 Sc. Through its 4 S, Ni shares edges with 3 Ba, 2 Ni and 2 Sc, and corners with 3 Ba, 2 Ni (Ni–S–Ni 111°) and 1 Sc. Through its 6 S, Sc shares edges with 4 Ba, 2 Ni and 4 Sc, and corners with 6 Ba and 1 Ni.", "The formation energy is relative to bcc Ba, ferromagnetic fcc Ni, hcp Sc (ferromagnetic in r²SCAN, unlike the real metal; the moments lower that metal by about 40 meV per Sc atom) and orthorhombic S₈.", "Another structure of this formula, one from Alexandria in space group Cmcm, lies 2 meV per atom below the crystal, which counts as a tie, and its volume is about 5% smaller.", "Against the structure on which the magnetic orders were first compared, the lowest one's relaxation shifts atoms by up to 0.13 Å."]}, "run_times": {"relaxation_and_ground_state": ["The learned potential PET-OMat, first guess at the structure, which DFT may not use (12 atoms): 11 s on 4 vCPUs (AMD EPYC).", "r²SCAN single point, 2 runs (12 atoms): 14 s (120 k-points, light settings) and 15 s (36 k-points, spin-polarised) on 4 vCPUs (AMD EPYC).", "r²SCAN single point, 18 runs (spin-polarised): from 9 s (12 atoms, 120 k-points, light settings) to 71 s (48 atoms, 36 k-points, light settings) on 16 vCPUs (AMD EPYC), summing to 6.6 min.", "r²SCAN relaxation, 3 runs (spin-polarised, 6 steps): from 24 s (12 atoms, 150 k-points) to 28 s (24 atoms, 36 k-points) on 16 vCPUs (AMD EPYC), summing to 78 s.", "r²SCAN single point (24 atoms, 72 k-points, spin-polarised, light settings): 9.3 min on 16 vCPUs (AMD EPYC).", "r²SCAN single point with band energies, 2 runs (24 atoms, 80 k-points, spin-polarised): 45 s (bands at 36 k-points) and 80 s (bands at 155 k-points) on 16 vCPUs (AMD EPYC).", "Together these used 5.2 vCPU-hours."]}}